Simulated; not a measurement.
{"formula": "PdGa", "space_group": "P2_13", "property": "relaxed structure and ground state", "method": {"name": "revPBE+D3", "program": "dft", "in_general": "The crystal is relaxed with density functional theory in a plane-wave PAW code, using revPBE+D3, with spin. That is revPBE, a GGA functional, with the D3(BJ) correction for dispersion forces. DFT starts from a learned potential's guess (PET-MAD or PET-OMat) where that lies near the starting structure, and from the starting structure too where the guess goes far. A few collinear magnetic orders are tried wherever a moment survives, and the relaxation keeps the starting symmetry unless such an order lowers it. All this is at 0 K, for perfectly ordered crystals, without zero-point energy, spin–orbit coupling or a Hubbard U."}, "values": {"volume_Å3_per_atom": 14.38, "density_g_per_cm3": 10.17, "formation_energy_eV_per_atom": -0.709, "band_gap_eV": 0.0, "magnetic_order": "none"}, "structure": {"cell": {"a": 4.864}, "sites": [["Pd", "4a", 0.3553, 0.3553, 0.3553], ["Ga", "4a", 0.6559, 0.6559, 0.6559]], "relaxed_in": "revPBE+D3", "starting_structure": "a measured one from the Crystallography Open Database", "before_relaxation": {"space_group": "P2_13", "cell": {"a": 4.897}, "sites": [["Pd", "4a", 0.3576, 0.3576, 0.3576], ["Ga", "4a", 0.657, 0.657, 0.657]]}}, "measured": ["Measured at 295 K: a = 4.897 Å (Armbrüster et al., Zeitschrift für Kristallographie - New Crystal Structures 225, 617, 2010; COD 8103055). The relaxed volume is 2.0% smaller. In the measured cell, the relaxed fractional coordinates put every atom within 0.02 Å of its measured place."], "notes_on_the_results": {"notes": ["Relaxed PdGa: space group P2_13, 8 atoms in the primitive cell, 14.38 Å³ per atom, 10.17 g/cm³", "Neighbours: Pd has 7 Ga (1 at 2.53, 3 at 2.57 and 3 at 2.67 Å) and 6 Pd at 2.99 Å. Ga has 7 Pd (1 at 2.53, 3 at 2.57 and 3 at 2.67 Å) and 6 Ga at 3.01 Å.", "Formation energy: −0.709 eV per atom, from fcc Pd (space group Fm-3m) and α-Ga (space group Cmce).", "Magnetism: no moments. No lower state came from starting with parallel spins.", "Band gap (revPBE+D3): none, so it is a metal. Its electrons could fill whole bands, but these overlap the next by at least 1.52 eV. The density of states at the Fermi level, averaged over about 0.1 eV, is 0.27 per eV per atom."]}, "run_times": {"this_calculation": ["revPBE+D3 single point, 5 runs (8 atoms): from 2 s (250 k-points, light settings) to 12 s (250 k-points, spin-polarised, light settings) on 4 vCPUs (AMD EPYC), summing to 36 s.", "revPBE+D3 relaxation (8 atoms, 432 k-points, 7 steps): 93 s on 4 vCPUs (Intel Xeon).", "revPBE+D3 single point with band energies (8 atoms, 432 k-points, bands at 121 k-points): 18 s on 4 vCPUs (AMD EPYC).", "s-dftd3, D3 dispersion energies at several volumes (8 atoms): 2 s on 4 vCPUs (AMD EPYC).", "Together these used 9.9 vCPU-minutes."]}}